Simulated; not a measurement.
{"formula": "SrPdZn", "space_group": "Pnma", "property": "relaxed structure and formation energy", "method": {"name": "r²SCAN", "program": "dft", "known_error": "On alloys and other crystals with few anions or none in our tests, it missed measured formation enthalpies by 0.05 eV per atom and volumes by 1.5% on average. Its competing phases and elements may have used one too. Put on one zero, their energies agreed within 0.13 meV per atom in nine of ten, but about one magnetic run in fifty ended in another state."}, "notes": ["A learned potential took the relaxation's first steps, and DFT finished it. No distortion of lower symmetry was looked for, except any that an order of spins or orbitals brings, so the crystal may be unstable against one.", "The hull is built from a list of measured and predicted phases of these elements, in the same method. Most of those were relaxed by a learned potential and then loosely by DFT, which in a few left the potential's cell as it was.", "In our tests the cohesive energies of 22 transition metals missed by 0.4 eV per atom on average, and a compound carries its elements' errors in proportion.", "The states at the Fermi level are averaged over about 0.1 eV."], "structure": {"cell": {"a": 7.509, "b": 4.557, "c": 7.791}, "sites": [["Sr", "4c", 0.0087, 0.25, 0.1961], ["Pd", "4c", 0.3081, 0.25, 0.9074], ["Zn", "4c", 0.1722, 0.25, 0.5828]], "relaxed_in": "r²SCAN", "before_relaxation": {"source": "a calculated one from the Materials Cloud three-dimensional crystals database, as copied in the data set Massive Atomic Diversity", "space_group": "Pnma", "cell": {"a": 7.387, "b": 4.518, "c": 7.689}, "sites": [["Sr", "4c", 0.0082, 0.25, 0.1949], ["Pd", "4c", 0.3069, 0.25, 0.9057], ["Zn", "4c", 0.1712, 0.25, 0.5822]]}}, "values": {"formation_energy_eV_per_atom": -0.568, "energy_above_hull_meV_per_atom": 0, "cohesive_energy_eV_per_atom": 3.02, "band_gap_eV": 0.0, "states_at_fermi_level_per_eV_per_atom": 0.37, "unenhanced_sommerfeld_coefficient_mJ_per_K2_per_mol_of_atoms": 0.88, "density_g_per_cm3": 6.46, "volume_Å3_per_atom": 22.21, "magnetic_order": "none", "dimensions_of_bonding": 3, "is_polar": false, "nearest_neighbours_Å": {"Pd–Zn": 2.66, "Sr–Pd": 3.13}, "neighbours": {"Sr": "6 Pd at 3.13 to 3.44 Å, 6 Zn at 3.16 to 3.42 Å and 4 Sr (2 at 3.81 and 2 at 3.85 Å)", "Pd": "4 Zn (2 at 2.66 and 2 at 2.73 Å) and 6 Sr at 3.13 to 3.44 Å", "Zn": "4 Pd (2 at 2.66 and 2 at 2.73 Å) and 6 Sr at 3.16 to 3.42 Å"}, "shortest_distances_of_other_pairs_Å": {"Zn–Zn": 3.68, "Pd–Pd": 3.95}, "lowest_mixture_of_other_formulas": [{"formula": "Sr2Pd2Zn3", "space_group": "C2/m", "share_of_atoms": 0.583, "formation_energy_eV_per_atom": -0.523, "structure_is_from": "Alexandria"}, {"formula": "Sr2Pd2Zn", "space_group": "Immm", "share_of_atoms": 0.417, "formation_energy_eV_per_atom": -0.606, "structure_is_from": "OQMD"}], "energy_above_that_mixture_meV_per_atom": -11}, "notes_on_the_results": {"notes": ["The formation energy is relative to fcc Sr (ferromagnetic in r²SCAN, unlike the real metal; the moments lower it by about 8 meV per atom), fcc Pd (ferromagnetic in r²SCAN, unlike the real metal; the moments lower it by about 10 meV per atom) and hcp Zn.", "Another structure of this formula, one from Alexandria in space group P6_3/mmc, lies 5 meV per atom below the crystal, which counts as a tie, and its volume is about 8% larger.", "The relaxed crystal is itself among the listed phases, one built by analogy with a form of CaPdZn.", "No lower state came from starting with parallel spins."]}, "run_times": {"relaxation_and_ground_state": ["r²SCAN single point, 4 runs (12 atoms): from 14 s (45 k-points, spin-polarised) to 25 s (128 k-points, spin-polarised, light settings) on 4 vCPUs (AMD EPYC), summing to 76 s.", "r²SCAN single point (12 atoms, 350 k-points): 11 s on 16 vCPUs (AMD EPYC).", "r²SCAN relaxation (12 atoms, 144 k-points, 5 steps): 10 s on 16 vCPUs (AMD EPYC).", "r²SCAN single point with band energies (12 atoms, 168 k-points, bands at 141 k-points): 17 s on 16 vCPUs (Intel Xeon).", "Together these used 15 vCPU-minutes."]}}